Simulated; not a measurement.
{"material": "amorphous SiO₂/largely crystalline HfO₂ with an oxide layer of 50% Ag and 50% Sr, at 10.9×10¹⁴ cations/cm²", "family": "thinner and thicker dipole layers between amorphous silica and largely crystalline hafnia", "design": {"dopant": "Ag", "codopant": "Sr", "share": 50, "cations": 12}, "added_cations_1e14_per_cm2": {"Ag": 5.44, "Sr": 5.44}, "method": "Learned potentials made this structure. NEP89 quenched the two films, and PET-MAD relaxed them, and then, with every mass set to 25 u, melted the middle of the stack at 5000 K, held it at 3200 K for 4.5 ps, cooled it to 1400 K in 9 ps and then to 100 K, and relaxed it. r²SCAN at 500 eV (PAW, Γ point, dipole correction) then relaxed it for up to 12 steps, towards 0.12 eV/Å. Atoms tagged 0 stayed where the potentials put them, and those tagged 2 moved as one body. The undoped stacks' and crystalline oxides' values were calculated beforehand in the DFT code, with the same PAW files. A threshold shift is the vacuum step of a blank, which is the same stack with a layer of HfO₂, less this stack's. The blank's layer has as many cations as this one. What HSE06 adds to the blank is taken from a blank with eight. No cell was tested for whether bonds still join the silica to the hafnia.", "check_against_measurements": "At this dose the method failed its check. With La, Al and Y, mean shifts from the blank were 0.37 V off, where predicting no shift gives 0.29, though the three came out in the measured order. From the stack with no layer, which wasn't the check's zero, they were 0.20 V off. The measured values were interpolated or scaled from other doses, and the other elements and quantities are unchecked at this one. No measured shift was compared for Ag. Measured with Sr alone, in other stacks: the most negative of five caps of unknown dose (Kirsch et al., Applied Physics Letters, 2008), whose shifts were 0.25 to 0.6 V in size (Sivasubramani et al., VLSI Symposium 2007).", "limits": "There is no silicon channel, gate metal or fixed charge, and the layer was put at the interface by hand. The potentials have no explicit long-range electrostatics. PET-MAD's energies favour large dipoles more than r²SCAN's do, so it probably exaggerates differences between layers. The slab's free faces can set its gap. The melt's height is fixed by an assumed volume for each oxide, which the added thickness mostly repeats.", "note": "This is one small glass. Its step scatters from glass to glass by 0.6 to 1.2 V, depending on the layer, so only the mean of many is a prediction. A state's shares are as the DFT code divides it among the atoms, and another division would give other shares.", "zero_of_the_shifts": "The blank only adds HfO₂ to HfO₂, which should shift nothing, yet its vacuum step lies 0.41 ± 0.05 V from that of the stack with no layer, for an unknown cause. So the zero of these shifts is unsure by about that much, and those from the blank were mostly more negative than the measured ones.", "threshold_shift_of_all_cells_V": {"mean": -1.502, "standard_error": 0.084, "cells": 121, "mean_from_the_stack_with_no_layer": -1.075}, "r2SCAN": {"vacuum_step_hafnia_less_silica_eV": -0.91, "slab_gap_eV": 2.826, "highest_filled_state_shares": {"O": 0.59, "Si": 0.0, "Hf": 0.03, "Ag": 0.37, "Sr": 0.01}, "lowest_empty_state_shares": {"O": 0.45, "Si": 0.03, "Hf": 0.05, "Ag": 0.4, "Sr": 0.07}, "threshold_shift_V": -1.073, "largest_force_left_eV_per_angstrom": 0.101, "dopants": {"Ag": {"effective_coordination_number": 3.03, "oxygen_bond_angstrom": 2.292, "share_of_its_oxygens_on_Si": 0.5, "share_of_its_oxygens_on_Hf": 0.56}, "Sr": {"effective_coordination_number": 5.14, "oxygen_bond_angstrom": 2.503, "share_of_its_oxygens_on_Si": 0.33, "share_of_its_oxygens_on_Hf": 0.73}}, "Si_O_Si_bridges": 43, "oxygens_on_one_Si": 10, "O_O_bonds": 0}, "structure_from_the_learned_potentials": {"cell_angstrom": [10.5, 10.5, 30.0], "elements": "O Si O O O O O O O O O O O Si Si Si O O Si Si O O O O Si Si O Si Si O Si O Si O O O O Si O Si Si O O O Si O O O O O Si O O O O O O O Si O Si O Si O O Si Si Si Si O O O Hf O O Hf Hf O O O O O O O O O O O O Hf O O O Hf O Hf O O O O O O Hf O Hf O O Hf Hf Hf O O Hf O O O Hf Hf O O O O Hf O Hf Hf O Hf O Hf O Hf O O Hf Hf O O O Hf O O O Hf Ag Sr Ag Ag Sr Sr Sr O Ag O O Ag O O O Sr Ag Sr O O O", "tags": "011001110001000011001101111100011001001110000010100101100001111000110011111211222221112122211112112122211122112122221122112121221122211222111212111111111111111111111", "positions_angstrom": [[9.02, 7.674, 6.148], [8.789, 8.478, 12.289], [3.377, 1.677, 12.385], [6.569, 7.898, 8.758], [5.704, 0.952, 7.799], [2.96, 5.809, 12.904], [7.476, 5.38, 14.712], [2.7, 1.624, 9.854], [7.184, 9.766, 6.21], [5.627, 4.313, 5.582], [6.888, 3.154, 7.466], [1.252, 3.046, 11.448], [9.786, 10.264, 6.107], [10.114, 6.482, 6.486], [3.222, 9.884, 6.428], [6.782, 3.162, 5.838], [8.619, 8.142, 10.686], [5.833, 4.198, 12.33], [4.653, 4.762, 6.847], [9.652, 3.538, 6.122], [5.599, 5.689, 10.332], [0.402, 5.374, 12.317], [3.261, 10.345, 7.98], [5.852, 2.934, 9.837], [8.516, 6.622, 14.709], [2.499, 7.945, 9.811], [1.861, 9.486, 9.834], [1.575, 6.476, 12.344], [9.175, 4.836, 8.744], [6.327, 1.685, 5.348], [5.993, 0.391, 6.276], [6.98, 10.081, 10.182], [2.761, 2.559, 11.17], [0.166, 2.249, 5.981], [3.303, 5.57, 6.423], [9.451, 3.264, 12.675], [5.41, 5.811, 7.813], [2.508, 6.942, 6.84], [4.937, 10.022, 11.969], [5.263, 4.138, 10.875], [7.747, 8.842, 9.46], [2.224, 7.022, 8.432], [3.272, 8.268, 6.348], [9.987, 6.098, 8.078], [8.67, 9.215, 6.638], [1.891, 0.118, 5.806], [8.767, 7.127, 13.183], [4.352, 3.371, 7.684], [10.129, 9.303, 12.711], [10.084, 5.055, 5.676], [0.534, 0.724, 6.51], [9.724, 4.249, 10.179], [1.067, 7.062, 6.128], [4.258, 0.064, 14.406], [4.652, 7.177, 14.759], [8.748, 9.251, 8.26], [8.274, 3.358, 5.266], [9.363, 3.619, 7.706], [5.638, 2.512, 8.272], [3.659, 3.852, 10.819], [6.524, 10.376, 11.739], [6.974, 1.306, 12.187], [10.445, 3.976, 11.639], [4.597, 10.316, 5.708], [0.81, 0.624, 8.14], [6.348, 6.304, 9.013], [1.06, 9.159, 13.562], [3.717, 0.163, 12.915], [2.168, 0.381, 9.029], [7.698, 5.417, 9.008], [1.536, 7.191, 10.939], [3.989, 7.887, 10.299], [0.666, 6.051, 17.07], [5.137, 6.01, 19.952], [7.141, 8.118, 21.105], [1.883, 0.92, 24.301], [3.136, 5.876, 14.931], [5.817, 2.55, 18.63], [3.632, 7.318, 24.733], [3.632, 10.126, 24.673], [7.13, 10.127, 24.681], [7.134, 2.069, 24.732], [3.632, 4.876, 24.678], [7.894, 5.873, 19.741], [0.077, 7.448, 18.285], [3.487, 2.017, 16.625], [8.872, 4.923, 22.725], [1.994, 2.425, 19.253], [8.881, 7.644, 22.917], [8.881, 0.922, 24.303], [5.381, 10.171, 22.72], [0.363, 1.992, 17.292], [9.595, 0.729, 19.717], [8.639, 9.669, 20.43], [6.392, 4.782, 17.329], [1.882, 6.17, 24.306], [4.589, 4.691, 15.505], [5.444, 7.317, 17.588], [8.871, 10.171, 22.719], [3.749, 3.503, 21.17], [7.13, 4.878, 24.687], [5.381, 4.922, 22.724], [5.383, 0.921, 24.305], [6.914, 3.902, 21.102], [6.515, 6.116, 21.213], [1.065, 9.744, 15.051], [3.632, 2.066, 24.731], [0.133, 3.507, 23.205], [7.098, 4.067, 19.115], [3.705, 6.596, 18.66], [1.88, 4.918, 22.723], [6.561, 2.137, 15.856], [3.634, 8.756, 23.202], [1.883, 2.392, 22.914], [5.382, 7.643, 22.92], [1.88, 10.167, 22.718], [1.995, 3.112, 17.274], [5.207, 3.079, 16.787], [0.13, 10.126, 24.671], [0.133, 7.318, 24.731], [8.634, 3.094, 18.566], [10.368, 8.697, 21.03], [0.133, 8.755, 23.201], [8.07, 9.009, 18.597], [7.132, 3.512, 23.208], [5.964, 8.998, 18.86], [7.134, 7.32, 24.734], [3.633, 3.507, 23.205], [2.217, 6.245, 19.969], [2.25, 4.229, 20.243], [0.134, 2.067, 24.73], [8.881, 6.173, 24.308], [5.384, 2.394, 22.919], [0.578, 4.541, 18.34], [6.031, 6.264, 15.963], [5.383, 6.172, 24.309], [8.882, 2.395, 22.917], [0.131, 4.877, 24.676], [3.325, 4.515, 18.282], [10.387, 2.453, 19.261], [0.319, 3.69, 20.918], [1.882, 7.641, 22.916], [1.323, 7.513, 13.617], [7.132, 8.761, 23.205], [8.131, 2.366, 10.588], [10.171, 6.264, 20.556], [8.316, 6.942, 17.765], [0.144, 9.004, 16.812], [5.055, 7.244, 12.211], [4.921, 1.488, 20.622], [7.248, 3.085, 13.753], [6.705, 0.02, 20.055], [6.219, 9.631, 15.106], [1.679, 4.535, 15.733], [5.63, 10.156, 17.389], [0.181, 3.606, 14.462], [2.562, 6.836, 16.761], [9.86, 6.266, 15.539], [7.337, 9.204, 12.634], [7.753, 0.95, 17.636], [1.896, 8.899, 20.17], [3.304, 10.068, 16.467], [3.907, 8.626, 19.297], [2.328, 9.79, 12.739], [7.582, 7.698, 15.556]]}, "structure_after_r2SCAN": {"cell_angstrom": [10.5, 10.5, 30.0], "elements": "O Si O O O O O O O O O O O Si Si Si O O Si Si O O O O Si Si O Si Si O Si O Si O O O O Si O Si Si O O O Si O O O O O Si O O O O O O O Si O Si O Si O O Si Si Si Si O O O Hf O O Hf Hf O O O O O O O O O O O O Hf O O O Hf O Hf O O O O O O Hf O Hf O O Hf Hf Hf O O Hf O O O Hf Hf O O O O Hf O Hf Hf O Hf O Hf O Hf O O Hf Hf O O O Hf O O O Hf Ag Sr Ag Ag Sr Sr Sr O Ag O O Ag O O O Sr Ag Sr O O O", "tags": "011001110001000011001101111100011001001110000010100101100001111000110011111211222221112122211112112122211122112122221122112121221122211222111212111111111111111111111", "positions_angstrom": [[9.02, 7.674, 6.148], [8.642, 8.557, 12.271], [3.287, 1.774, 12.368], [6.569, 7.898, 8.758], [5.704, 0.952, 7.799], [2.772, 5.881, 12.88], [7.123, 5.559, 14.632], [2.629, 1.652, 9.85], [7.184, 9.766, 6.21], [5.627, 4.313, 5.582], [6.888, 3.154, 7.466], [1.202, 3.149, 11.461], [9.786, 10.264, 6.107], [10.114, 6.482, 6.486], [3.222, 9.884, 6.428], [6.782, 3.162, 5.838], [8.533, 8.176, 10.68], [5.687, 4.255, 12.322], [4.653, 4.762, 6.847], [9.652, 3.538, 6.122], [5.589, 5.694, 10.315], [0.224, 5.459, 12.314], [3.261, 10.345, 7.98], [5.826, 2.947, 9.835], [8.225, 6.742, 14.691], [2.448, 7.936, 9.82], [1.864, 9.491, 9.823], [1.409, 6.551, 12.305], [9.175, 4.836, 8.744], [6.327, 1.685, 5.348], [5.993, 0.391, 6.276], [6.907, 10.121, 10.14], [2.685, 2.631, 11.139], [0.166, 2.249, 5.981], [3.303, 5.57, 6.423], [9.347, 3.288, 12.651], [5.41, 5.811, 7.813], [2.508, 6.942, 6.84], [4.802, 10.123, 11.9], [5.202, 4.155, 10.844], [7.704, 8.882, 9.446], [2.224, 7.022, 8.432], [3.272, 8.268, 6.348], [9.987, 6.098, 8.078], [8.67, 9.215, 6.638], [1.891, 0.118, 5.806], [8.592, 7.23, 13.183], [4.352, 3.371, 7.684], [9.973, 9.411, 12.646], [10.084, 5.055, 5.676], [0.534, 0.724, 6.51], [9.686, 4.244, 10.172], [1.067, 7.062, 6.128], [4.083, 0.15, 14.366], [4.355, 7.379, 14.72], [8.748, 9.251, 8.26], [8.274, 3.358, 5.266], [9.363, 3.619, 7.706], [5.638, 2.512, 8.272], [3.6, 3.894, 10.732], [6.396, 10.443, 11.685], [6.864, 1.368, 12.144], [10.362, 4.027, 11.656], [4.597, 10.316, 5.708], [0.81, 0.624, 8.14], [6.348, 6.304, 9.013], [0.9, 9.277, 13.493], [3.588, 0.24, 12.864], [2.168, 0.381, 9.029], [7.698, 5.417, 9.008], [1.39, 7.224, 10.874], [3.913, 7.84, 10.369], [0.336, 6.24, 17.045], [4.712, 6.257, 19.896], [6.653, 8.375, 21.04], [1.386, 1.2, 24.249], [2.818, 6.105, 14.911], [5.427, 2.777, 18.571], [3.135, 7.599, 24.681], [3.135, 10.406, 24.622], [6.634, 10.408, 24.63], [6.637, 2.349, 24.68], [3.136, 5.156, 24.627], [7.475, 6.096, 19.745], [-0.321, 7.664, 18.19], [3.143, 2.221, 16.568], [8.376, 5.203, 22.673], [1.607, 2.654, 19.211], [8.384, 7.924, 22.866], [8.385, 1.202, 24.252], [4.884, 10.451, 22.668], [-0.008, 2.204, 17.217], [9.16, 0.982, 19.671], [8.197, 9.941, 20.408], [6.046, 4.995, 17.296], [1.386, 6.451, 24.254], [4.264, 4.925, 15.494], [5.062, 7.544, 17.535], [8.374, 10.452, 22.668], [3.277, 3.782, 21.124], [6.633, 5.159, 24.635], [4.884, 5.203, 22.673], [4.887, 1.201, 24.253], [6.426, 4.14, 21.063], [6.061, 6.362, 21.177], [0.849, 9.878, 14.973], [3.135, 2.347, 24.68], [-0.364, 3.787, 23.154], [6.702, 4.291, 19.087], [3.303, 6.85, 18.592], [1.383, 5.198, 22.671], [6.228, 2.352, 15.805], [3.137, 9.036, 23.151], [1.386, 2.672, 22.862], [4.886, 7.924, 22.868], [1.383, 10.447, 22.666], [1.644, 3.296, 17.238], [4.863, 3.292, 16.716], [-0.367, 10.406, 24.619], [-0.364, 7.599, 24.68], [8.243, 3.334, 18.53], [9.912, 8.95, 20.987], [-0.364, 9.036, 23.15], [7.671, 9.262, 18.578], [6.636, 3.792, 23.157], [5.568, 9.231, 18.859], [6.637, 7.6, 24.682], [3.136, 3.788, 23.153], [1.782, 6.521, 19.865], [1.804, 4.497, 20.164], [-0.363, 2.347, 24.679], [8.384, 6.453, 24.257], [4.888, 2.674, 22.868], [0.204, 4.727, 18.288], [5.712, 6.477, 15.95], [4.887, 6.452, 24.258], [8.386, 2.676, 22.866], [-0.366, 5.157, 24.625], [2.926, 4.769, 18.225], [9.994, 2.682, 19.203], [-0.128, 3.945, 20.845], [1.386, 7.921, 22.864], [1.162, 7.625, 13.56], [6.635, 9.041, 23.154], [8.136, 2.336, 10.592], [9.743, 6.538, 20.538], [7.944, 7.175, 17.792], [-0.192, 9.211, 16.704], [4.981, 7.16, 12.264], [4.463, 1.759, 20.56], [7.109, 3.168, 13.741], [6.271, 0.282, 20.029], [5.999, 9.763, 15.107], [1.39, 4.75, 15.711], [5.268, 10.383, 17.377], [-0.046, 3.639, 14.507], [2.204, 7.095, 16.702], [9.551, 6.333, 15.508], [7.189, 9.274, 12.583], [7.367, 1.176, 17.629], [1.448, 9.156, 20.094], [3.011, 10.25, 16.41], [3.497, 8.877, 19.236], [2.174, 9.904, 12.681], [7.33, 7.856, 15.533]]}, "run_times": ["melt and quench of 2 cells with the learned potential PET-MAD, 64 runs (165 atoms): 2,866 to 7,043 s each on 4 vCPUs (AMD EPYC, Intel Xeon).", "r²SCAN relaxation, 124 runs (165 atoms): 115 to 1,288 s each on 16 vCPUs (AMD EPYC, Intel Xeon).", "HSE06 single point, 4 runs (165 atoms): 513 to 999 s each on 16 vCPUs (AMD EPYC, Intel Xeon)."]}